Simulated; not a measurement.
{"formula": "Hf2Co2Al", "space_group": "Immm", "property": "relaxed structure and formation energy", "method": {"name": "r²SCAN", "program": "dft", "known_error": "On magnetic metals in our tests, it missed measured formation enthalpies by 0.08 eV per atom and volumes by 2% on average. Its competing phases and elements may have used any of our builds. Put on one zero, their energies agreed within 0.13 meV per atom in nine of ten, but about one magnetic run in fifty ended in another state."}, "notes": ["A learned potential took the relaxation's first steps, and DFT finished it. No distortion of lower symmetry was looked for, except any that an order of spins or orbitals brings, so the crystal may be unstable against one.", "The values with spin–orbit coupling rest on a further run, with no atom moved and the spins started along c. All the others leave it out.", "The hull is built from a list of measured and predicted phases of these elements, in the same method. Most of those were relaxed by a learned potential and then loosely by DFT, which in a few left the potential's cell as it was.", "In our tests the cohesive energies of 22 transition metals missed by 0.4 eV per atom on average, and a compound carries its elements' errors in proportion.", "The states at the Fermi level are averaged over about 0.1 eV.", "The formation energy is relative to hcp Hf, ferromagnetic fcc Co (lower in r²SCAN than its usual form) and fcc Al.", "Our list of phases has no other structure of this formula, so none was compared.", "r²SCAN puts the magnetic metals Cr, Fe and Co too low in energy beside many of their compounds, so one that has been made can seem unstable, most of all where that element is among its competing phases. In our tests, the formation energies of CoSb, Co₂P, Zr₂Co, HfCo₂, FeGe, FeSi and Cr₃Si lay about 0.1 to 0.2 eV per atom above measured ones, but those of Pt's alloys with Cr or Fe (CrPt₃, FePt, FePt₃ and Fe₃Pt) lay about as far below."], "caution": "Some of these results are doubtful; see the notes after them.", "structure": {"cell": {"a": 4, "b": 5.192, "c": 7.449}, "sites": [["Hf", "4i", 0, 0, 0.2971], ["Co", "4g", 0, 0.2697, 0], ["Al", "2b", 0, 0.5, 0.5]], "relaxed_in": "r²SCAN", "before_relaxation": {"source": "a calculated one from the Alexandria database", "space_group": "Immm", "cell": {"a": 4.01, "b": 5.215, "c": 7.515}, "sites": [["Hf", "4i", 0, 0, 0.2966], ["Co", "4g", 0, 0.2712, 0], ["Al", "2b", 0, 0.5, 0.5]]}}, "values": {"formation_energy_eV_per_atom": -0.401, "energy_above_hull_meV_per_atom": 83, "cohesive_energy_eV_per_atom": 5.55, "band_gap_eV": 0.0, "states_at_fermi_level_per_eV_per_atom": 0.53, "unenhanced_sommerfeld_coefficient_mJ_per_K2_per_mol_of_atoms": 1.25, "density_g_per_cm3": 10.77, "volume_Å3_per_atom": 15.47, "magnetic_order": "antiferromagnetic", "kind_of_order_is_decided_in_this_method": false, "net_moment_μB_per_formula_unit": 0.0, "formation_energy_with_spin_orbit_eV_per_atom": -0.407, "band_gap_with_spin_orbit_eV": 0.0, "states_at_fermi_level_with_spin_orbit_per_eV_per_atom": 0.54, "dimensions_of_bonding": 3, "is_polar": false, "nearest_neighbours_Å": {"Co–Co": 2.39, "Co–Al": 2.44, "Hf–Co": 2.62}, "neighbours": {"Hf": "6 Co (2 at 2.62 and 4 at 2.78 Å), 4 Al (2 at 2.98 and 2 at 3.00 Å) and 5 Hf (1 at 3.02 and 4 at 3.35 Å)", "Co": "2 Co at 2.39 and 2.80 Å, 2 Al at 2.44 Å and 6 Hf (2 at 2.62 and 4 at 2.78 Å)", "Al": "4 Co at 2.44 Å and 8 Hf (4 at 2.98 and 4 at 3.00 Å) [distorted icosahedron]"}, "lowest_mixture_of_other_formulas": [{"formula": "Co2HfAl", "space_group": "Fm-3m", "share_of_atoms": 0.457, "formation_energy_eV_per_atom": -0.554, "structure_is_from": "the Materials Project"}, {"formula": "HfCo", "space_group": "Pm-3m", "share_of_atoms": 0.343, "formation_energy_eV_per_atom": -0.412, "structure_is_from": "the Materials Project"}, {"formula": "Hf4Al3", "space_group": "P6/mmm", "share_of_atoms": 0.2, "formation_energy_eV_per_atom": -0.446, "structure_is_from": "the Materials Project"}], "energy_above_that_mixture_meV_per_atom": 83}, "notes_on_the_results": {"notes": ["The relaxed crystal is itself among the listed phases, one from Alexandria.", "The magnetic order is undecided, since the lowest states are too close to rank with confidence. DFT often gives a metal weak moments that the real one lacks, so this one's may not be real."]}, "run_times": {"relaxation_and_ground_state": ["The learned potential PET-OMat, first guess at the structure, which DFT may not use (5 atoms): 7 s on 4 vCPUs (AMD EPYC).", "r²SCAN single point, 9 runs: from 8 s (5 atoms, 144 k-points, spin-polarised) to 59 s (5 atoms, 1,152 k-points, spin-polarised) on 4 vCPUs, summing to 3.5 min.", "r²SCAN single point, 6 runs (10 atoms, 288 k-points, spin-polarised, light settings): 12 to 19 s each on 16 vCPUs (AMD EPYC), summing to 97 s.", "r²SCAN relaxation, 3 runs (5 atoms, spin-polarised): from 17 s (576 k-points, 7 steps) to 32 s (1,152 k-points, 5 steps) on 16 vCPUs (AMD EPYC), summing to 67 s.", "r²SCAN relaxation (5 atoms, 576 k-points, 5 steps): 17 s on 4 vCPUs (AMD EPYC).", "r²SCAN single point with band energies (5 atoms, 1,152 k-points, bands at 476 k-points, spin-polarised): 33 s on 16 vCPUs (AMD EPYC).", "r²SCAN single point with density of states (5 atoms, 7×7×7 k-mesh, 14×14×14 k-mesh for the density of states, spin-polarised): 21 s on 16 vCPUs (AMD EPYC).", "r²SCAN+SOC single point with density of states (5 atoms, 7×7×7 k-mesh, 14×14×14 k-mesh for the density of states): 69 s on 16 vCPUs (AMD EPYC).", "Together these used 92 vCPU-minutes."]}}